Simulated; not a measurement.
{"material": "amorphous SiO₂/largely crystalline HfO₂ with an oxide layer of 50% Ce and 50% Ga", "family": "dipole layers between amorphous silica and largely crystalline hafnia", "design": {"dopant": "Ce", "codopant": "Ga", "share": 50}, "added_cations_1e14_per_cm2": {"Ce": 3.63, "Ga": 3.63}, "method": "Learned potentials made this structure. NEP89 quenched the two films, and PET-MAD relaxed them, and then, with every mass set to 25 u, melted the middle of the stack at 5000 K, held it at 3200 K for 4.5 ps, cooled it to 1400 K in 9 ps and then to 100 K, and relaxed it. r²SCAN at 500 eV (PAW, Γ point, dipole correction) then relaxed it for up to 12 steps, towards 0.12 eV/Å. Atoms tagged 0 stayed where the potentials put them, and those tagged 2 moved as one body. The undoped stacks' and crystalline oxides' values were calculated beforehand in the DFT code, with the same PAW files. A threshold shift is the vacuum step of a blank, which is the same stack with a layer of HfO₂, less this stack's.", "check_against_measurements": "This method missed its check: for six elements, differences between mean shifts were 0.32 V off, where 0.25 was allowed and predicting no change gives 0.44. That supports a large change's direction, and not its size. The other quantities are unchecked. No measured shift was compared for Ce. No measured shift was compared for Ga.", "limits": "There is no silicon channel, gate metal or fixed charge, and the layer was put at the interface by hand. The potentials have no explicit long-range electrostatics. PET-MAD's energies favour large dipoles more than r²SCAN's do, so it probably exaggerates differences between layers. The slab's free faces can set its gap. The melt's height is fixed by an assumed volume for each oxide, which the added thickness mostly repeats.", "note": "This is one small glass. Its step scatters from glass to glass by 0.6 to 1.2 V, depending on the layer, so only the mean of many is a prediction. A state's shares are as the DFT code divides it among the atoms, and another division would give other shares.", "zero_of_the_shifts": "The blank only adds HfO₂ to HfO₂, which should shift nothing, yet its vacuum step lies 0.26 ± 0.05 V from that of the stack with no layer, for an unknown cause. So the zero of these shifts is unsure by about that much, and those from the blank were mostly more negative than the measured ones. This layer's mean shift is negative from the blank and positive from the stack with no layer, so the calculation doesn't show which way it moves a threshold.", "threshold_shift_of_all_cells_V": {"mean": -0.253, "standard_error": 0.059, "cells": 126, "mean_from_the_stack_with_no_layer": 0.024}, "r2SCAN": {"vacuum_step_hafnia_less_silica_eV": -1.823, "slab_gap_eV": 1.244, "highest_filled_state_shares": {"O": 0.92, "Si": 0.01, "Hf": 0.03, "Ce": 0.02, "Ga": 0.02}, "lowest_empty_state_shares": {"O": 0.03, "Si": 0.0, "Hf": 0.0, "Ce": 0.96, "Ga": 0.0}, "threshold_shift_V": 0.594, "largest_force_left_eV_per_angstrom": 0.071, "dopants": {"Ce": {"effective_coordination_number": 4.88, "oxygen_bond_angstrom": 2.25, "share_of_its_oxygens_on_Si": 0.2, "share_of_its_oxygens_on_Hf": 0.8}, "Ga": {"effective_coordination_number": 4.1, "oxygen_bond_angstrom": 1.865, "share_of_its_oxygens_on_Si": 0.29, "share_of_its_oxygens_on_Hf": 0.71}}, "Si_O_Si_bridges": 43, "oxygens_on_one_Si": 10, "O_O_bonds": 0}, "structure_from_the_learned_potentials": {"cell_angstrom": [10.5, 10.5, 29.0], "elements": "O Si O O Si Si O O O O O Si O Si O Si O O Si O O O O Si Si O Si O Si O Si O O O Si Si O O Si O O O Si O Si O Si Si Si O O O Si Si O O O Si O O O O O O O Si O O O O O O O O O Hf Hf O O O O O O O O Hf O O O O O O O Hf O O O O O O Hf Hf O O O O Hf O Hf Hf O O O Hf Hf O O O O Hf O O O Hf O Hf O O O Hf Hf Hf O Hf O Hf O Hf Hf Hf Hf O O Hf O Ce Ce Ce Ga Ga O O O O Ga O Ga O O Ce O O O O O O", "tags": "1000001100100110001011011011110010101011100100010011000011100010000010102122111222221221122212122111122111111221111212211121222222222211112211111111111111111111111111", "positions_angstrom": [[8.357, 9.46, 9.589], [5.124, 1.172, 6.196], [5.323, 3.706, 8.534], [8.865, 1.651, 5.898], [7.66, 2.62, 6.417], [10.136, 1.412, 6.869], [10.054, 0.03, 18.101], [3.983, 0.403, 10.292], [8.237, 4.099, 6.165], [4.528, 6.225, 8.54], [9.32, 7.586, 17.261], [8.641, 9.618, 8.025], [7.549, 8.554, 5.174], [1.963, 1.19, 15.861], [2.87, 6.084, 12.151], [0.167, 6.698, 8.56], [8.772, 8.165, 7.323], [3.753, 8.69, 9.001], [2.971, 10.043, 9.392], [9.89, 0.076, 7.747], [1.093, 3.198, 10.14], [4.963, 1.161, 12.616], [0.75, 8.021, 7.763], [9.436, 7.01, 11.542], [0.642, 0.22, 11.113], [2.434, 0.303, 8.059], [7.212, 8.796, 10.521], [8.029, 7.858, 11.551], [3.585, 4.757, 11.573], [3.399, 4.509, 9.99], [5.025, 7.752, 8.584], [9.002, 6.321, 5.355], [6.123, 1.806, 10.263], [10.246, 2.674, 7.897], [9.072, 3.898, 11.876], [6.013, 2.256, 8.73], [10.325, 9.86, 12.17], [3.163, 4.462, 7.136], [10.213, 2.573, 9.547], [5.138, 4.783, 12.056], [6.307, 9.887, 11.262], [3.552, 1.296, 5.815], [1.809, 5.321, 6.834], [0.367, 1.47, 15.611], [9.44, 5.14, 6.383], [1.423, 5.681, 8.387], [2.34, 0.419, 6.45], [1.377, 2.919, 11.736], [8.935, 7.883, 5.715], [7.305, 10.165, 7.301], [1.652, 9.754, 10.279], [0.052, 3.545, 12.483], [4.047, 4.688, 8.528], [1.264, 8.144, 6.214], [5.156, 1.198, 7.833], [0.493, 4.634, 6.114], [6.224, 7.856, 9.653], [5.324, 0.689, 11.157], [9.004, 3.347, 10.33], [9.471, 5.82, 7.861], [0.996, 1.225, 6.044], [10.416, 8.448, 5.311], [10.21, 7.261, 12.941], [2.024, 6.709, 5.968], [6.22, 2.295, 5.705], [6.49, 9.203, 6.253], [7.465, 2.416, 8.022], [5.609, 8.139, 7.108], [10.24, 7.059, 10.103], [2.268, 9.375, 5.927], [10.166, 1.047, 10.105], [5.518, 10.246, 5.518], [4.392, 5.082, 23.776], [0.035, 5.098, 20.227], [6.876, 10.33, 22.009], [8.351, 3.331, 23.395], [10.093, 6.882, 19.298], [8.154, 6.805, 19.314], [9.361, 4.916, 15.844], [1.626, 3.327, 22.01], [4.394, 8.579, 23.773], [6.873, 3.332, 22.013], [9.598, 3.339, 21.808], [4.394, 1.58, 23.773], [3.048, 1.099, 19.525], [5.761, 5.082, 22.303], [4.351, 10.333, 21.816], [1.002, 6.195, 17.961], [3.38, 4.993, 15.291], [1.626, 6.827, 22.012], [1.952, 1.575, 23.823], [9.646, 1.583, 23.762], [5.6, 1.725, 20.155], [0.513, 5.078, 22.295], [0.224, 8.766, 19.997], [7.206, 8.582, 23.824], [1.951, 5.075, 23.825], [8.527, 3.891, 18.361], [3.087, 8.966, 19.223], [5.473, 8.431, 20.115], [9.514, 0.084, 16.186], [0.516, 8.577, 22.292], [4.348, 6.833, 21.817], [5.719, 4.878, 20.118], [5.578, 9.731, 14.949], [1.144, 3.348, 18.476], [7.912, 3.61, 16.383], [8.32, 1.95, 19.906], [2.949, 6.653, 14.014], [0.516, 1.577, 22.292], [7.207, 1.58, 23.823], [6.16, 3.246, 17.587], [7.715, 9.589, 16.496], [9.064, 0.118, 19.858], [10.015, 3.272, 19.608], [1.952, 8.579, 23.823], [1.999, 0.126, 17.106], [6.875, 6.83, 22.013], [1.629, 10.328, 22.007], [9.613, 6.955, 15.373], [2.753, 3.536, 12.268], [4.985, 6.93, 14.135], [9.644, 5.083, 23.769], [7.433, 8.145, 18.03], [9.646, 8.579, 23.764], [8.352, 6.829, 23.396], [4.346, 3.336, 21.818], [9.599, 6.832, 21.808], [7.204, 5.08, 23.826], [3.097, 3.326, 23.402], [8.352, 10.329, 23.393], [5.763, 1.58, 22.301], [9.602, 10.331, 21.808], [3.098, 10.327, 23.399], [8.051, 1.616, 16.1], [4.562, 3.577, 16.173], [0.396, 1.402, 20.181], [4.726, 10.321, 19.534], [3.098, 6.827, 23.402], [5.764, 8.581, 22.301], [1.606, 10.308, 18.98], [5.206, 1.764, 15.459], [7.533, 9.647, 19.313], [6.732, 3.266, 19.468], [2.34, 8.466, 13.73], [4.216, 6.784, 19.414], [6.676, 5.414, 13.337], [1.457, 4.72, 16.619], [5.993, 7.952, 15.304], [4.429, 0.548, 14.213], [5.404, 0.086, 17.793], [8.804, 5.515, 11.736], [1.096, 6.366, 15.114], [3.747, 4.429, 17.884], [0.629, 8.867, 13.44], [2.671, 0.574, 14.569], [6.338, 0.435, 16.266], [7.884, 3.585, 12.914], [1.499, 1.33, 11.937], [3.152, 3.375, 19.675], [10.145, 9.038, 15.038], [5.789, 7.454, 17.133], [2.688, 2.612, 16.244], [2.902, 5.385, 20.169], [7.649, 7.066, 14.735], [6.365, 4.372, 15.3]]}, "structure_after_r2SCAN": {"cell_angstrom": [10.5, 10.5, 29.0], "elements": "O Si O O Si Si O O O O O Si O Si O Si O O Si O O O O Si Si O Si O Si O Si O O O Si Si O O Si O O O Si O Si O Si Si Si O O O Si Si O O O Si O O O O O O O Si O O O O O O O O O Hf Hf O O O O O O O O Hf O O O O O O O Hf O O O O O O Hf Hf O O O O Hf O Hf Hf O O O Hf Hf O O O O Hf O O O Hf O Hf O O O Hf Hf Hf O Hf O Hf O Hf Hf Hf Hf O O Hf O Ce Ce Ce Ga Ga O O O O Ga O Ga O O Ce O O O O O O", "tags": "1000001100100110001011011011110010101011100100010011000011100010000010102122111222221221122212122111122111111221111212211121222222222211112211111111111111111111111111", "positions_angstrom": [[8.36, 9.454, 9.591], [5.124, 1.172, 6.196], [5.323, 3.706, 8.534], [8.865, 1.651, 5.898], [7.66, 2.62, 6.417], [10.136, 1.412, 6.869], [10.195, -0.003, 17.889], [3.995, 0.423, 10.269], [8.237, 4.099, 6.165], [4.528, 6.225, 8.54], [9.422, 7.556, 17.098], [8.641, 9.618, 8.025], [7.549, 8.554, 5.174], [2.083, 1.184, 15.708], [2.871, 6.049, 12.052], [0.167, 6.698, 8.56], [8.772, 8.165, 7.323], [3.753, 8.69, 9.001], [2.982, 10.047, 9.385], [9.89, 0.076, 7.747], [1.096, 3.167, 10.141], [5.017, 1.239, 12.549], [0.75, 8.021, 7.763], [9.429, 6.998, 11.515], [0.619, 0.202, 11.07], [2.434, 0.303, 8.059], [7.213, 8.787, 10.511], [8.016, 7.829, 11.541], [3.571, 4.694, 11.529], [3.365, 4.446, 9.957], [5.025, 7.752, 8.584], [9.002, 6.321, 5.355], [6.178, 1.789, 10.244], [10.246, 2.674, 7.897], [9.09, 3.884, 11.861], [6.013, 2.256, 8.73], [10.289, 9.803, 12.089], [3.163, 4.462, 7.136], [10.213, 2.566, 9.536], [5.127, 4.72, 11.99], [6.3, 9.868, 11.255], [3.552, 1.296, 5.815], [1.809, 5.321, 6.834], [0.491, 1.481, 15.473], [9.44, 5.14, 6.383], [1.423, 5.681, 8.387], [2.34, 0.419, 6.45], [1.369, 2.885, 11.734], [8.935, 7.883, 5.715], [7.305, 10.165, 7.301], [1.663, 9.753, 10.269], [0.062, 3.548, 12.478], [4.047, 4.688, 8.528], [1.264, 8.144, 6.214], [5.156, 1.198, 7.833], [0.493, 4.634, 6.114], [6.23, 7.843, 9.647], [5.35, 0.689, 11.115], [9.01, 3.344, 10.321], [9.471, 5.82, 7.861], [0.996, 1.225, 6.044], [10.416, 8.448, 5.311], [10.239, 7.234, 12.896], [2.024, 6.709, 5.968], [6.22, 2.295, 5.705], [6.49, 9.203, 6.253], [7.465, 2.416, 8.022], [5.609, 8.139, 7.108], [10.239, 7.064, 10.095], [2.268, 9.375, 5.927], [10.148, 1.039, 10.078], [5.518, 10.246, 5.518], [4.53, 5.058, 23.544], [0.15, 5.072, 19.996], [7.015, 10.307, 21.776], [8.49, 3.308, 23.163], [10.202, 6.864, 19.085], [8.255, 6.777, 19.127], [9.465, 4.901, 15.652], [1.765, 3.304, 21.778], [4.532, 8.556, 23.541], [7.012, 3.309, 21.781], [9.737, 3.316, 21.576], [4.533, 1.557, 23.541], [3.195, 1.07, 19.322], [5.9, 5.058, 22.071], [4.49, 10.31, 21.584], [1.144, 6.19, 17.772], [3.472, 4.977, 15.131], [1.765, 6.804, 21.78], [2.09, 1.552, 23.591], [9.785, 1.56, 23.53], [5.74, 1.7, 19.92], [0.651, 5.055, 22.063], [0.353, 8.743, 19.784], [7.344, 8.559, 23.592], [2.089, 5.052, 23.593], [8.662, 3.864, 18.138], [3.224, 8.92, 19.03], [5.626, 8.383, 19.852], [9.632, 0.079, 16.001], [0.654, 8.554, 22.06], [4.486, 6.81, 21.585], [5.838, 4.858, 19.889], [5.692, 9.709, 14.762], [1.277, 3.319, 18.27], [8.018, 3.599, 16.171], [8.463, 1.918, 19.687], [3.024, 6.665, 13.885], [0.655, 1.554, 22.06], [7.345, 1.557, 23.591], [6.272, 3.21, 17.413], [7.837, 9.564, 16.311], [9.207, 0.091, 19.638], [10.147, 3.246, 19.388], [2.09, 8.556, 23.591], [2.154, 0.104, 16.933], [7.014, 6.807, 21.781], [1.767, 10.305, 21.774], [9.708, 6.943, 15.201], [2.746, 3.497, 12.268], [5.068, 6.934, 13.986], [9.783, 5.06, 23.537], [7.53, 8.129, 17.872], [9.785, 8.556, 23.532], [8.491, 6.806, 23.164], [4.485, 3.313, 21.586], [9.737, 6.809, 21.575], [7.343, 5.057, 23.594], [3.235, 3.304, 23.17], [8.491, 10.306, 23.161], [5.902, 1.557, 22.069], [9.74, 10.308, 21.575], [3.237, 10.304, 23.167], [8.174, 1.61, 15.904], [4.687, 3.569, 16.008], [0.547, 1.376, 19.955], [4.872, 10.299, 19.318], [3.237, 6.804, 23.17], [5.903, 8.558, 22.069], [1.742, 10.273, 18.79], [5.339, 1.752, 15.312], [7.651, 9.661, 19.113], [6.886, 3.248, 19.267], [2.428, 8.468, 13.541], [4.312, 6.757, 19.205], [6.693, 5.425, 13.2], [1.562, 4.689, 16.409], [6.116, 7.946, 15.145], [4.523, 0.53, 14.104], [5.52, 0.043, 17.573], [8.81, 5.499, 11.71], [1.206, 6.352, 14.964], [3.883, 4.455, 17.707], [0.71, 8.852, 13.31], [2.765, 0.557, 14.411], [6.481, 0.413, 16.067], [7.912, 3.575, 12.91], [1.442, 1.298, 11.946], [3.291, 3.332, 19.448], [10.286, 9.015, 14.924], [5.892, 7.431, 16.956], [2.832, 2.589, 16.103], [3.029, 5.331, 19.995], [7.738, 7.047, 14.579], [6.449, 4.41, 15.172]]}, "run_times": ["melt and quench of 2 cells with the learned potential PET-MAD, 64 runs (166 atoms): 2,570 to 5,156 s each on 4 vCPUs (AMD EPYC, Intel Xeon).", "r²SCAN relaxation, 128 runs (166 atoms): 388 to 4,850 s each on 16 vCPUs (AMD EPYC, Intel Xeon).", "HSE06 single point, 4 runs (166 atoms): 879 to 1,239 s each on 16 vCPUs (AMD EPYC, Intel Xeon)."]}